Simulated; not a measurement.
{"formula": "BaSc2O(BO3)2", "space_group": "R32", "property": "electric field gradients and quadrupole couplings", "method": {"name": "r²SCAN", "program": "dft", "known_error": "In our tests on 74 crystals, 83 quadrupole couplings of various elements lay typically 10% from the measured ones, and within 25% four times in five, though small ones can be far off."}, "notes": ["The gradients are for atoms at rest. Vzz is the tensor's principal value of largest size. A coupling is the size of eQVzz/h, for the isotope's tabulated quadrupole moment Q (Stone, IAEA, INDC(NDS)-0833, 2021). A site's number counts its element's sites in the structure's order.", "The remaining notes are on the crystal's structure and ground state.", "The gap in r²SCAN is typically 20 to 30% too narrow, by our tests."], "caution": "Some of these results are doubtful; see the notes after them.", "values": {"sites": {"Ba": {"Vzz_1e21_V_per_m2": -4.85, "asymmetry": 0.0, "isotope": "137Ba", "quadrupole_coupling_size_MHz": 27.7, "highest_NQR_line_MHz": 13.8}, "Sc": {"Vzz_1e21_V_per_m2": -5.32, "asymmetry": 0.0, "isotope": "45Sc", "quadrupole_coupling_size_MHz": 28.3, "highest_NQR_line_MHz": 6.06}, "B": {"Vzz_1e21_V_per_m2": 2.68, "asymmetry": 0.0, "Vzz_axis": "along c", "isotope": "11B", "quadrupole_coupling_size_MHz": 2.63, "highest_NQR_line_MHz": 1.32}, "O1": {"Vzz_1e21_V_per_m2": -1.54, "asymmetry": 0.0, "isotope": "17O", "quadrupole_coupling_size_MHz": 0.952, "highest_NQR_line_MHz": 0.286}, "O2": {"Vzz_1e21_V_per_m2": -5.37, "asymmetry": 0.91, "isotope": "17O", "quadrupole_coupling_size_MHz": 3.32, "highest_NQR_line_MHz": 0.892}}}, "structure": {"cell": {"a": 5.264, "c": 26.595}, "sites": [["Ba", "3a", 0, 0, 0], ["Sc", "6c", 0, 0, 0.4289], ["B", "6c", 0, 0, 0.27], ["O", "3b", 0, 0, 0.5], ["O", "18f", 0.0475, 0.441, 0.9379]], "relaxed_in": "r²SCAN", "starting_structure": "a calculated one from the Open Quantum Materials Database"}, "ground_state": {"method": "r²SCAN", "program": "dft", "energy_above_hull_meV_per_atom": 137, "magnetic_order": "none"}, "notes_on_the_results": {"notes": ["By Löwdin's projections, B's p orbital along the axis of Vzz holds 0.53 electrons, and the two across it 0.64 each on average. These counts move charge from anions to cations, so they compare only between sites with like neighbours, and to about 0.03 electron. In our tests an imbalance of under 0.2 electron followed the gradient poorly.", "Where the asymmetry is near 1, Vzz's sign and axis say little."]}, "run_times": {"this_property": ["r²SCAN single point with electric field gradients (12 atoms, 196 k-points): 12 s on 4 vCPUs (AMD EPYC).", "r²SCAN single point (12 atoms, 196 k-points): 16 s on 4 vCPUs (AMD EPYC).", "Together these used 1.9 vCPU-minutes."]}}